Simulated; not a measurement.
{"step": "SiH2Cl2* → SiH2Cl* + Cl*", "face": "CsCl-type RuSi(110)", "about": "Part of a network of reactions for the thermal atomic layer deposition of RuSi on itself. The slab was cut from the crystal at rev-vdW-DF2's lattice (a = 2.931 Å), and is 6.3 Å thick, with its lowest 50% of atoms held and Ru and Si outermost. In rev-vdW-DF2 it had the lowest surface energy of 8 endings of 5 low-index faces that aren't polar, each in its smallest cell, at chemical potentials midway between those of the film's equilibria with its two neighbouring solids. In rev-vdW-DF2's tests of this slab with Cl, CO and an adatom, a finer k-mesh than the energies' moved an energy of adsorption by up to 0.03 eV (1.5%), a wider cell (where the site was the same) by 0.02 eV (1.1%), and more held layers by 0.04 eV (2.2%), where the percentages are of those energies' mean size. The film is taken to be this form of the crystal, though it may grow in another, or be amorphous.", "method": "Plane-wave PAW DFT in our DFT code. rev-vdW-DF2 made the structures and vibrations, from starts that learned potentials proposed, and r²SCAN+rVV10, optB88-vdW and RPBE are single points on those structures. optB88-vdW is close kin to rev-vdW-DF2, so their agreement shows little, and RPBE has no dispersion, so it binds large fragments too weakly. A star marks what is adsorbed. Each fragment is alone in its cell on a clean face, where a film that grows is crowded and rough. Energies are electronic, with no zero-point energy unless they say so. The slab is Ru32Si32, with its lowest 32 atoms held, in a cell of 0.97 nm² by 22.5 Å, with a dipole correction. Its k-mesh is 2×2 shifted for structures and 3×3 for energies, which are extrapolated from a Gaussian smearing of 0.2 eV. Each energy had a search for lower electronic states. rev-vdW-DF2's also tested for a magnet, and the other methods have spin only where it found one. Wavenumbers are with the slab held still, so by the reduced mass the stretch of a bond to one of its atoms is too low, by up to about half where that atom is much the lighter. Reactants and products are each at their lowest found, and apart, from runs that aren't among those timed here. For a metal complex that any cycle doses, a whole silane, H2, O2, O3 and N2O, that is only among the forms in which it lands from the gas. Free molecules and solids were relaxed in rev-vdW-DF2 too, in cells and meshes of their own, and each method has one cutoff for them and the slab. Atoms count as bonded within 1.22 times the sum of their covalent radii plus 0.1 Å, and hollows of different stacking aren't told apart.", "search": "The learned potential PET-MAD began 18 scans and 40 guesses with the bonds half made, and refined the lowest, which it also tried at 24 other places. Another learned potential climbed from 32 copies of the lowest tops. DFT tried 3 of the lowest paths, and a lower one may exist. Moves between sites and conformers are taken to be faster than the step. One calculator jumped between all these structures, which is the likely cause of any warning on its trajectory's energy.", "known_errors": ["Against 15 barriers of small molecules on Ru, Rh, Ir and NiAl, derived from measurements (three are those of functionals that match molecular beams, one of them RPBE), the mean absolute error was 0.41 eV (46% of the mean size) in rev-vdW-DF2, 0.50 (55%) in r²SCAN+rVV10, 0.35 (39%) in optB88-vdW and 0.16 (18%) in RPBE. On average rev-vdW-DF2 put the 7 from the gas 0.56 eV (77%) too low, the 5 splittings on the surface 0.29 eV (31%) too low and the 3 recombinations 0.28 eV (22%) too high. In rev-vdW-DF2, 29 differences between them of over 0.2 eV (0.87 on average) were 58% off, and 86% had the right sign. So rev-vdW-DF2 missed our pass mark (0.2 eV and 25%, with differences under 50% off and 85% right in sign). RPBE met it. Trends between faces are barely tested. No measured case had a halogen, a precursor or a large ligand, or was on Mo or a silicide.", "A random 162 steps were searched again on PET-MAD alone, about three times as hard and from another seed. In rev-vdW-DF2 its top was over 0.1 eV lower (about 14% of a typical barrier) in 24, and that much higher in 11. Only 10 of the lower ones were converged saddles that lead to the products, and those were at most 0.5 eV lower.", "As a test of the program alone, VASP made r²SCAN+rVV10 single points on the same structures for 1099 steps of smaller fragments without spin. Its barriers differed from our DFT code's by a mean 0.004 eV (0.6% of their mean size), and by at most 0.03."], "outcome": "The top is a saddle that was converged on DFT's forces, with a negative curvature along its mode. DFT relaxations from its two sides gave the structures before and after it. Those could stop at 0.05 eV/Å, so either may be a shelf and no true minimum.", "top_above_the_reactants_eV": {"rev-vdW-DF2": 0.94, "r²SCAN+rVV10": 1.03, "optB88-vdW": 0.88, "RPBE": 1.0, "range": "0.15 eV, 16% of their mean size (0.15 eV without RPBE)"}, "top_above_the_free_molecule_eV": {"rev-vdW-DF2": -0.75, "r²SCAN+rVV10": -0.86, "optB88-vdW": -0.64, "RPBE": 0.22, "range": "1.08 eV, 175% of their mean size (0.22 eV without RPBE)", "signs": "differ, but only by RPBE's"}, "reaction_energy_eV": {"rev-vdW-DF2": 0.29, "r²SCAN+rVV10": 0.38, "optB88-vdW": 0.24, "RPBE": 0.38, "range": "0.14 eV, 43% of their mean size (0.14 eV without RPBE)", "signs": "agree"}, "rates": {"about": "By transition-state theory, at kT/h over the highest in free energy of the top and the two sides, with no tunnelling, diffusion or count of equivalent paths. Where two fragments meet, a constant is per site, and is to be multiplied by both coverages. The adsorbate's atoms vibrate harmonically on a rigid slab, with imaginary modes and those under 50 cm⁻¹ raised to that, which understates the entropy of what is loosely bound.", "°C": [200, 300, 400], "forward": {"rev-vdW-DF2_zero_point_change_to_the_top_eV": -0.04, "rev-vdW-DF2_prefactor_over_the_top_at_300_°C_per_s": "3.7e+12", "log10_rate_constant_per_s": {"rev-vdW-DF2": [3.0, 4.7, 5.9], "r²SCAN+rVV10": [1.9, 3.8, 5.2], "optB88-vdW": [3.6, 5.2, 6.3], "RPBE": [2.2, 4.1, 5.3], "range": [1.7, 1.4, 1.1], "range_without_RPBE": [1.7, 1.4, 1.1]}}, "backward": {"rev-vdW-DF2_zero_point_change_to_the_top_eV": -0.06, "rev-vdW-DF2_prefactor_over_the_top_at_300_°C_per_s": "1.1e+12", "log10_rate_constant_per_s": {"rev-vdW-DF2": [5.7, 6.8, 7.6], "r²SCAN+rVV10": [5.7, 6.8, 7.6], "optB88-vdW": [5.8, 6.9, 7.7], "RPBE": [6.0, 7.0, 7.8], "range": [0.3, 0.2, 0.2], "range_without_RPBE": [0.1, 0.1, 0.1]}}, "from_the_gas": {"about": "Of an ideal gas that is trapped at every collision, and then either leaves or takes this step, on 15 sites a nm².", "collisions_per_site_and_s_at_10_Pa": [8000.0, 7300.0, 6700.0], "log10_chance_per_collision": {"rev-vdW-DF2": [0.0, 0.0, 0.0], "r²SCAN+rVV10": [0.0, 0.0, 0.0], "optB88-vdW": [0.0, 0.0, -0.1], "RPBE": [-6.4, -5.9, -5.6], "range": [6.4, 5.9, 5.6], "range_without_RPBE": [0.0, 0.0, 0.1]}}}, "in_rev-vdW-DF2": {"apart": {"SiH2Cl2*": "Si to 2 Ru; H to 1 Ru (×2)", "Cl*": "Cl to 2 Ru", "SiH2Cl*": "Si to 2 Ru; H to 1 Ru"}, "along_the_path": {"before": {"eV_against_the_top_on_the_structures_mesh": -0.96, "parting_Si2–Cl5_Å": 2.08, "bonded": "Si to 2 Ru; H to 1 Ru (×2)"}, "top": {"eV_against_the_top_on_the_structures_mesh": 0.0, "parting_Si2–Cl5_Å": 2.88, "bonded": "Si to 2 Ru and 2 Si; H to 1 Ru (×2); Cl to 1 Si"}, "after": {"eV_against_the_top_on_the_structures_mesh": -0.07, "parting_Si2–Cl5_Å": 3.43, "bonded": "Si to 2 Ru and 1 Si; H to 1 Ru (×2); Cl to 1 Si"}}, "at_the_top": {"bonds_to_the_slab_Å": {"Si2–Ru(s)": [2.31, 2.32], "Si2–Si(s)": [2.51, 2.92], "H3–Ru(s)": [1.68], "H4–Ru(s)": [1.69], "Cl5–Si(s)": [2.21]}, "own_bonds_Å": {"Cl1–Si2": 2.04, "Si2–H3": 1.88, "Si2–H4": 1.83}, "bader_charge_e": -0.36, "bader_charges_e": {"Cl1": -0.71, "Si2": 1.53, "H3": -0.22, "H4": -0.25, "Cl5": -0.71}, "work_function_eV": {"clean": 5.14, "with_it": 5.1}, "d_band_centre_of_the_bonded_atoms_when_clean_eV": -1.33, "largest_move_of_a_slab_atom_Å": 0.6, "wavenumbers_cm-1": "115i 69 77 91 137 221 270 290 400 419 537 599 651 1736 1765", "structure_Å": "Cl1 0.00 0.00 3.57; Si2 -0.63 0.46 1.69; H3 -2.09 -0.72 1.67; H4 -0.02 2.19 1.68; Cl5 -2.80 2.00 2.79; Si(s) -2.84 2.00 0.58; Si(s) 0.85 -0.58 -0.05; Ru(s) -0.25 2.02 0.01; Ru(s) -1.98 -0.39 0.02"}}, "doubts": ["Some of these results are doubtful; see the notes after them."], "notes_on_the_results": {"doubts": ["On PET-MAD the molecule broke as it landed in 55 of 112 tries, so it probably also has a faster way to split than this one."]}, "run_times": ["a search for a fragment's poses with the learned potential PET-MAD (69 atoms): 627 s on 16 vCPUs (AMD EPYC).", "a search for a step's saddles with the learned potential PET-MAD (69 atoms): 557 s on 16 vCPUs (AMD EPYC).", "rev-vdW-DF2 search for a saddle and its ends in our DFT code, with the learned potential PET-MAD choosing the steps, 2 runs (69 atoms): 371 to 618 s each on 16 vCPUs (AMD EPYC).", "rev-vdW-DF2 relaxation of a slab in our DFT code (64 atoms): 22 s on 16 vCPUs (AMD EPYC).", "rev-vdW-DF2 single point on a slab in our DFT code, with a search for lower electronic states, 3 runs (64 to 69 atoms): 13 to 209 s each on 16 vCPUs (AMD EPYC).", "r²SCAN+rVV10 single point on a slab in our DFT code, with a search for lower electronic states, 2 runs (64 to 69 atoms): 57 to 113 s each on 16 vCPUs (AMD EPYC).", "optB88-vdW single point on a slab in our DFT code, with a search for lower electronic states, 2 runs (64 to 69 atoms): 25 to 47 s each on 16 vCPUs (AMD EPYC).", "RPBE single point on a slab in our DFT code, with a search for lower electronic states, 2 runs (64 to 69 atoms): 15 to 34 s each on 16 vCPUs (AMD EPYC).", "searches for saddles and their ends with a learned potential, and not DFT (69 atoms): 23 s on one shared H100.", "rev-vdW-DF2 force constants of an adsorbate by finite differences in our DFT code (69 atoms): 350 s on 16 vCPUs (AMD EPYC)."]}